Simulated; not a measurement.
{"property": "how strain changes a hop's barrier", "host": "cuprite Cu2O", "formula": "Cu2O", "defect": "an interstitial K", "symbol": "K_i", "method": "Plane-wave PAW DFT, in a supercell of 120 sites with one k-point away from Γ, Gaussian smearing of 0.01 eV and no symmetry, at 0 K and without vibrations, dispersion or spin–orbit coupling. The starts are the lowest form and the highest saddle of the lowest path for long-range travel that a search with elastic bands had found in r²SCAN, without strain and with an older build. r²SCAN relaxed the atoms to 0.005 eV/Å without strain, and to 0.01 at each strain of the series. The saddle, to twice those forces, came from a minimum-mode search that tested its curvature and order once but not its ends, and was mostly followed by relaxations across that mode and our own Newton steps along it. HSE06 and PBEsol each moved the atoms again, without strain. Each method has its own lattice and elastic constants, and its cutoff's middle is 570 eV in r²SCAN, 510 eV in HSE06 and 510 eV in PBEsol. Each relaxed cell was searched for lower electronic states. A strained one starts from the unstrained structure and magnetic order, so another form may come lower under strain. Dipoles come from the stress less the perfect supercell's, averaged over the defect's own symmetry. Charged formation energies have Kumagai and Oba's correction, with r²SCAN's static permittivity and its slope in the strain. Their dipoles take the band edge's own slope, in place of the program's estimated offset. A barrier is a plain difference of energies.", "known_error": "This kind missed its check against measurements. The main methods missed five measured migration volumes, all small, by 93% of their mean size on average. Only one was in a host with a gap, germanium, where r²SCAN has the right sign but over twice the size. No saddle's anisotropy was checked. A migration volume can depend on the supercell's size, mostly in oxides and Ge. In r²SCAN a larger supercell changed 13 of 77 migration volumes by over 10% and 0.5 Å³, with a median of 19% among those. Ten of them were among the 32 in oxides, and two among the five in Ge.", "definitions": "Strain and stress are positive in tension. The conventional cell's a lies along x and its b in the plane of x and y, and tensors are listed as xx, yy, zz, yz, xz and xy. The elastic dipole is minus the formation energy's slope in the strain, with the atoms' chemical potentials fixed. The relaxation volume is that energy's slope in the pressure, where 1 Å³ is 6.24 meV/GPa. It's the crystal's change of volume at a fixed number of sites. An atom's listed neighbours are only its nearest, and may leave out bonds that are over about a tenth longer. A charged defect's values depend on where its electrons go, and have the Fermi level tied to the valence band's top unless they name the conduction band. Where a strain splits either edge, dipoles and slopes take its mean. The barrier is the saddle's energy over the lowest form's, which needn't lie beside it, and leaves out the defect's formation. The migration dipole is the saddle's less the mean over the lowest form's orientations, and a positive migration volume means that pressure raises the barrier. Under biaxial strain the crystal is a film on the named plane with a free face, and under uniaxial stress a bar along the named direction with free sides, both by linear elasticity. Slopes are for the printed orientation under each equivalent plane or direction. The series takes at each sign the one that lowers the energy most, as if the defect could turn, and does so for the form and the saddle separately, so it gives the easiest copy of this hop, which needn't be enough for long-range travel. The barrier's slopes hold only while a strain splits the lowest form's orientations by less than kT.", "notes": ["Another form lay within 0.15 eV of the lowest, and could fall below it under strain.", "Another path's top lay within 0.15 eV of this saddle, and could come lower under strain.", "This charge needn't be the stable one at a given Fermi level.", "At a biaxial strain of -2% in r²SCAN, the saddle may have changed its form, as an atom moved 0.45 Å."], "host_crystal": {"space_group": "Pn-3m", "a_b_c_Å": {"r²SCAN": [4.247, 4.247, 4.247], "HSE06": [4.282, 4.282, 4.282], "PBEsol": [4.224, 4.224, 4.224]}, "volume_per_atom_Å3": {"r²SCAN": 12.77, "HSE06": 13.08, "PBEsol": 12.56}, "bulk_modulus_GPa": {"r²SCAN": 128, "HSE06": 114, "PBEsol": 132}, "elastic_constants_in_r²SCAN_GPa": {"C11": 140, "C12": 122, "C44": 6}, "band_gap_eV": {"r²SCAN": 0.79, "HSE06": 1.97, "PBEsol": 0.56}, "gap_under_pressure_meV_per_GPa": {"r²SCAN": 18.2, "HSE06": 23.9, "PBEsol": 18.3}}, "lowest_form": {"charge": 1, "net_spin_μB": 0, "structure_in_r²SCAN": {"point_group_within_0.1_Å": "1", "in_words": "One K lies between the sites, with 3 O at 2.43 to 2.66 Å, 1 O at 2.85 Å, 7 Cu at 2.88 to 3.18 Å and 1 Cu at 3.38 Å. One O has 4 Cu at 1.85 to 1.89 Å and 1 K at 2.52 Å, and lies 0.52 Å from a site of O, which in the perfect crystal has 4 neighbours at a mean 1.84 Å. One Cu lies between the sites, with 2 O at 1.89 to 1.91 Å and 5 Cu at 2.41 to 2.52 Å. A site of Cu, which in the perfect crystal has 2 neighbours at a mean 1.84 Å, is empty, with 2 O at 2.22 to 2.34 Å from its middle. The host's other largest moves are Cu by 0.66 Å, Cu by 0.55 Å, Cu by 0.51 Å and Cu by 0.48 Å.", "nearest_atoms_Å": ["O -0.68 -0.81 0.92", "Cu -1.50 0.40 -0.27", "K 1.43 -0.01 -0.21", "Cu 0.42 -1.91 1.94", "Cu -1.52 -2.02 -0.22", "Cu -1.57 0.26 2.15", "O -2.41 1.51 -1.51", "O 1.92 1.77 -1.78", "Cu -3.87 0.55 -0.63", "Cu -1.40 2.82 -0.58", "Cu -1.40 0.54 -2.78", "O 3.88 -0.61 0.64", "O 1.77 -2.58 -1.41", "Cu 3.37 -2.13 -0.43", "Cu 3.21 0.45 2.06", "Cu 2.98 0.69 -2.79", "Cu 0.75 2.65 1.77", "Cu 0.76 -1.78 -2.74", "Cu 2.94 2.75 -0.65"]}, "Bader_charges_and_volumes_in_r²SCAN": "K +0.77 e and 16.7 Å³; O -1.15 e and 10.4 Å³; Cu +0.45 e and 13.8 Å³; the perfect host's Cu +0.57 e and 13.9 Å³; the perfect host's O -1.15 e and 10.5 Å³", "elastic_dipole_eV": {"r²SCAN": [15.2, 14.6, 14.2, -1.4, -0.1, -0.2], "HSE06": [17.8, 17.4, 17.4, -1.2, -1.3, 1.3], "PBEsol": [13.2, 12.4, 12.0, -1.7, 0.3, -0.7]}, "relaxation_volume_Å3": {"r²SCAN": 18.4, "HSE06": 24.7, "PBEsol": 15.3}, "relaxation_volume_with_the_Fermi_level_at_the_conduction_band_Å3": {"r²SCAN": 21.3, "HSE06": 28.5, "PBEsol": 18.2}}, "saddle": {"charge": 1, "net_spin_μB": 0, "structure_in_r²SCAN": {"point_group_within_0.1_Å": "2", "in_words": "One K lies between the sites, with 4 O at 2.48 to 2.50 Å, 2 Cu at 2.59 Å, 4 Cu at 2.87 to 2.95 Å and 4 Cu at 3.35 to 3.51 Å. One Cu lies between the sites, with 2 O at 2.01 to 2.04 Å, 1 Cu at 2.33 Å, 4 Cu at 2.58 to 2.71 Å and 1 K at 2.59 Å. One Cu lies between the sites, with 2 O at 2.02 to 2.03 Å, 1 Cu at 2.33 Å, 4 Cu at 2.57 to 2.72 Å and 1 K at 2.59 Å. A site of Cu, which in the perfect crystal has 2 neighbours at a mean 1.84 Å, is empty, with 2 O at 1.80 to 1.86 Å from its middle. A site of Cu, which in the perfect crystal has 2 neighbours at a mean 1.84 Å, is empty, with 2 O at 1.81 to 1.84 Å from its middle. The host's other largest moves are Cu by 0.46 Å, Cu by 0.43 Å, Cu by 0.43 Å and Cu by 0.41 Å.", "nearest_atoms_Å": ["Cu -1.79 0.04 -1.86", "K -0.07 0.02 0.06", "Cu 1.86 -0.05 1.79", "O -0.13 -1.04 -2.20", "O 2.22 1.02 0.12", "O 0.20 -1.11 2.26", "O -2.28 1.11 -0.20", "Cu -3.49 0.10 -3.47", "Cu 3.47 -0.07 3.48", "Cu 3.26 -2.08 1.09", "Cu -1.09 2.09 -3.26", "Cu -3.21 -2.01 -1.07", "Cu 1.05 2.01 3.21", "Cu 3.26 2.13 1.11", "Cu -1.11 -2.15 -3.27", "Cu -3.33 2.18 -1.23", "Cu 1.20 -2.17 3.35", "Cu -1.47 2.33 1.03", "Cu -0.99 -2.34 1.44", "Cu 1.44 2.27 -1.08"]}, "Bader_charges_and_volumes_in_r²SCAN": "K +0.73 e and 15.1 Å³; Cu +0.51 e and 12.3 Å³; Cu +0.51 e and 12.2 Å³", "elastic_dipole_eV": {"r²SCAN": [6.4, 2.4, 6.4, -0.5, 3.8, -0.5], "HSE06": [8.8, 5.9, 8.8, -0.2, 3.4, -0.2], "PBEsol": [4.2, 0.0, 4.2, -0.6, 3.9, -0.6]}, "relaxation_volume_Å3": {"r²SCAN": 6.4, "HSE06": 11.0, "PBEsol": 3.4}, "relaxation_volume_with_the_Fermi_level_at_the_conduction_band_Å3": {"r²SCAN": 9.3, "HSE06": 14.8, "PBEsol": 6.3}}, "hop": {"largest_moves_between_its_ends": "K by (0.0, 2.2, 0.0) Å, Cu by (0.9, 0.4, -0.3) Å and Cu by (-0.3, 0.4, 0.9) Å", "barrier_eV": {"r²SCAN": 0.31, "HSE06": 0.45, "PBEsol": 0.23}, "migration_dipole_eV": {"r²SCAN": [-8.3, -12.3, -8.3, -0.5, 3.8, -0.5], "HSE06": [-8.8, -11.6, -8.8, -0.2, 3.4, -0.2], "PBEsol": [-8.3, -12.6, -8.3, -0.6, 3.9, -0.6]}, "migration_volume_Å3": {"r²SCAN": -12.0, "HSE06": -13.7, "PBEsol": -11.9}, "slopes_of_the_barrier": {"meV_per_%_of_biaxial_strain": {"(0 0 1), (1 0 0)": {"r²SCAN": 61, "HSE06": 55, "PBEsol": 63}, "(0 1 0)": {"r²SCAN": -50, "HSE06": -22, "PBEsol": -54}}, "meV_per_%_of_strain_under_uniaxial_stress": {"[1 1 0], [0 1 1]": {"r²SCAN": 20, "HSE06": 21, "PBEsol": 20}, "[1 0 1]": {"r²SCAN": -71, "HSE06": -52, "PBEsol": -74}, "[1 0 -1]": {"r²SCAN": 50, "HSE06": 37, "PBEsol": 59}, "[1 -1 0], [0 1 -1]": {"r²SCAN": 5, "HSE06": 16, "PBEsol": -2}}}, "classical_rates_with_an_assumed_prefactor_of_1e13_per_s": {"at_400_°C": {"log10_of_hops_per_s": {"r²SCAN": 10.7, "HSE06": 9.7, "PBEsol": 11.3}, "factor_at_1_GPa_of_pressure": {"r²SCAN": 3.6, "HSE06": 4.4, "PBEsol": 3.6}, "range_of_the_methods_in_decades": 1.7}}}, "agreement_of_the_methods": "Each of the defect's volumes and slopes has 3 methods. Of the 11 that aren't close to zero, they differ on the sign of 1 (the uniaxial slope for the barrier on [1 -1 0]), and their range is a median 36% of the largest size.", "series_in_r²SCAN": {"hydrostatic_pressure": {"volume_change_%": [-1.5, 0.0, 1.5], "pressure_GPa": [1.99, 0.0, -1.85], "lowest_form": {"mean_distance_from_K_to_its_3_nearest_O_Å": [2.505, 2.538, 2.572]}, "saddle": {"mean_distance_from_K_to_its_4_nearest_O_Å": [2.481, 2.49, 2.501]}, "barrier_eV": [0.17, 0.311, 0.454]}, "biaxial_strain_on_(0 0 1)_unless_another_is_named": {"strain_%": [-2.0, -1.0, 0.0, 1.0, 2.0], "stress_GPa": [-0.95, -0.48, 0.0, 0.48, 0.97], "volume_change_per_unit_strain": 0.25, "lowest_form": {"plane": ["(1 0 0)", "(1 0 0)", null, "(0 0 1)", "(0 0 1)"], "mean_distance_from_K_to_its_3_nearest_O_Å": [2.539, 2.537, 2.538, 2.548, 2.56]}, "saddle": {"plane": ["(0 0 1)", "(0 0 1)", null, "(0 1 0)", "(0 1 0)"], "mean_distance_from_K_to_its_4_nearest_O_Å": [2.515, 2.498, 2.49, 2.496, 2.502]}, "barrier_eV": [0.272, 0.28, 0.311, 0.274, 0.237]}, "uniaxial_stress_along_[1 1 0]_unless_another_is_named": {"strain_%": [-1.0, 0.0, 1.0], "stress_GPa": [-0.2, 0.0, 0.2], "volume_change_per_unit_strain": 0.05, "lowest_form": {"direction": ["[0 1 1]", null, "[0 1 -1]"], "mean_distance_from_K_to_its_3_nearest_O_Å": [2.541, 2.538, 2.541]}, "saddle": {"direction": ["[1 0 -1]", null, "[1 0 1]"], "mean_distance_from_K_to_its_4_nearest_O_Å": [2.491, 2.49, 2.491]}, "barrier_eV": [0.288, 0.311, 0.263]}}, "run_times": ["r²SCAN relaxation and search for lower states of the perfect supercell, in the DFT code (120 atoms): 319 s on 8 vCPUs (AMD EPYC).", "r²SCAN relaxation and search for lower states, in the DFT code (121 atoms): 370 s on 8 vCPUs (AMD EPYC).", "r²SCAN relaxations and searches for lower states under strain of the perfect supercell, in the DFT code, 8 runs (120 atoms): 534 to 1,272 s each on 8 vCPUs (AMD EPYC, Intel Xeon).", "r²SCAN relaxations and searches for lower states under strain, in the DFT code (121 atoms): 1,780 s on 8 vCPUs (AMD EPYC).", "r²SCAN saddle search and search for lower states, in the DFT code (121 atoms): 5,708 s on 8 vCPUs (Intel Xeon).", "r²SCAN saddle searches and searches for lower states under strain, in the DFT code (121 atoms): 7,919 s on 8 vCPUs (Intel Xeon).", "HSE06 relaxation and search for lower states of the perfect supercell, in the DFT code (120 atoms): 37 s on one H200.", "HSE06 relaxation and search for lower states, in the DFT code (121 atoms): 47 s on one H100.", "HSE06 saddle search and search for lower states, in the DFT code (121 atoms): 52 s on one H100.", "PBEsol relaxation and search for lower states of the perfect supercell, in the DFT code (120 atoms): 108 s on 8 vCPUs (AMD EPYC).", "PBEsol relaxation and search for lower states, in the DFT code (121 atoms): 288 s on 8 vCPUs (Intel Xeon).", "PBEsol saddle search and search for lower states, in the DFT code (121 atoms): 119 s on 8 vCPUs (AMD EPYC)."]}